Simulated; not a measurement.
{"material": "amorphous SiO₂/largely crystalline HfO₂ with an oxide layer of 75% Ga and 25% C", "family": "dipole layers between amorphous silica and largely crystalline hafnia", "design": {"dopant": "C", "codopant": "Ga", "share": 75}, "added_cations_1e14_per_cm2": {"C": 1.81, "Ga": 5.44}, "method": "Learned potentials made this structure. NEP89 quenched the two films, and PET-MAD relaxed them, and then, with every mass set to 25 u, melted the middle of the stack at 5000 K, held it at 3200 K for 4.5 ps, cooled it to 1400 K in 9 ps and then to 100 K, and relaxed it. r²SCAN at 500 eV (PAW, Γ point, dipole correction) then relaxed it for up to 12 steps, towards 0.12 eV/Å. Atoms tagged 0 stayed where the potentials put them, and those tagged 2 moved as one body. The undoped stacks' and crystalline oxides' values were calculated beforehand in the DFT code, with the same PAW files. A threshold shift is the vacuum step of a blank, which is the same stack with a layer of HfO₂, less this stack's. In trials with C alone, no chain of bonds joined the silica to the hafnia in 12 of 16 cells. The shift of such a cell is that of two separate faces with the oxide between them, and not of a bonded gate stack. About half of the carbon was free CO₂.", "check_against_measurements": "This method missed its check: for six elements, differences between mean shifts were 0.32 V off, where 0.25 was allowed and predicting no change gives 0.44. That supports a large change's direction, and not its size. The other quantities are unchecked. No measured shift was compared for C. No measured shift was compared for Ga.", "limits": "There is no silicon channel, gate metal or fixed charge, and the layer was put at the interface by hand. The potentials have no explicit long-range electrostatics. PET-MAD's energies favour large dipoles more than r²SCAN's do, so it probably exaggerates differences between layers. The slab's free faces can set its gap. The melt's height is fixed by an assumed volume for each oxide, which the added thickness mostly repeats.", "note": "This is one small glass. Its step scatters from glass to glass by 0.6 to 1.2 V, depending on the layer, so only the mean of many is a prediction. A state's shares are as the DFT code divides it among the atoms, and another division would give other shares.", "zero_of_the_shifts": "The blank only adds HfO₂ to HfO₂, which should shift nothing, yet its vacuum step lies 0.26 ± 0.05 V from that of the stack with no layer, for an unknown cause. So the zero of these shifts is unsure by about that much, and those from the blank were mostly more negative than the measured ones.", "threshold_shift_of_all_cells_V": {"mean": 0.051, "standard_error": 0.082, "cells": 126, "mean_from_the_stack_with_no_layer": 0.314}, "r2SCAN": {"vacuum_step_hafnia_less_silica_eV": -1.182, "slab_gap_eV": 3.911, "highest_filled_state_shares": {"O": 0.95, "Si": 0.0, "Hf": 0.04, "Ga": 0.0, "C": 0.0}, "lowest_empty_state_shares": {"O": 0.55, "Si": 0.02, "Hf": 0.1, "Ga": 0.31, "C": 0.02}, "threshold_shift_V": -0.411, "largest_force_left_eV_per_angstrom": 0.161, "dopants": {"C": {"effective_coordination_number": 2.49, "oxygen_bond_angstrom": 1.219, "share_of_its_oxygens_on_Si": 0.0, "share_of_its_oxygens_on_Hf": 0.2}, "Ga": {"effective_coordination_number": 4.02, "oxygen_bond_angstrom": 1.878, "share_of_its_oxygens_on_Si": 0.14, "share_of_its_oxygens_on_Hf": 0.76}}, "Si_O_Si_bridges": 45, "oxygens_on_one_Si": 6, "O_O_bonds": 0}, "structure_from_the_learned_potentials": {"cell_angstrom": [10.5, 10.5, 29.0], "elements": "O O O Si O Si O Si O O O Si Si O Si O Si O O Si O O O Si Si O O O Si Si O Si O Si O Si O Si O Si O O Si O Si O O O O Si O O O O O O O O O O Si O Si O Si O O O O O Si O O O O O Hf O Hf Hf Hf Hf O O O O Hf O O Hf O O Hf O O Hf O O Hf O O O Hf O O O O Hf O Hf Hf O O O Hf O Hf O Hf O Hf O O Hf O O O O O O O O O O Hf Hf O Hf O Hf O O Hf O Ga O O Ga C Ga O O O O O O O O O Ga Ga Ga O O C", "tags": "000101100101110000010110110111000110101010011011010010101100001101010001111121112211212122222212221121112121221222111212111222212112112122122112111111111111111111111", "positions_angstrom": [[5.747, 2.725, 7.673], [1.735, 3.892, 5.704], [0.318, 4.396, 7.851], [6.342, 3.01, 9.153], [6.294, 5.914, 7.533], [4.88, 3.071, 11.754], [2.078, 3.84, 9.706], [0.259, 4.372, 6.224], [9.318, 0.576, 5.443], [7.394, 5.237, 12.557], [5.131, 6.697, 5.437], [10.441, 6.676, 11.334], [1.021, 4.943, 9.183], [0.739, 2.346, 11.275], [8.843, 1.992, 6.103], [10.344, 5.91, 5.82], [7.461, 5.685, 8.635], [9.013, 8.357, 6.083], [1.593, 8.544, 7.807], [5.888, 9.135, 11.745], [6.5, 4.325, 5.482], [5.427, 9.022, 10.165], [10.262, 0.67, 12.924], [5.953, 2.95, 6.084], [1.688, 7.816, 9.251], [6.469, 7.695, 12.195], [3.918, 0.04, 8.67], [10.471, 5.328, 10.382], [1.285, 4.983, 13.432], [4.234, 8.964, 9.075], [9.634, 3.344, 5.613], [9.035, 6.769, 6.285], [1.346, 0.962, 8.475], [2.099, 3.168, 11.162], [5.984, 1.985, 12.214], [6.416, 5.857, 5.904], [0.548, 7.876, 10.405], [2.049, 9.017, 6.324], [6.915, 1.624, 9.777], [10.226, 0.905, 8.506], [7.151, 6.37, 10.052], [4.352, 7.884, 7.776], [3.193, 3.701, 6.432], [1.868, 6.266, 8.853], [7.464, 6.549, 11.647], [0.735, 9.336, 5.467], [2.992, 8.424, 9.963], [4.911, 4.13, 13.026], [9.304, 1.963, 7.672], [7.163, 1.295, 11.348], [8.743, 6.346, 7.857], [9.842, 10.011, 7.779], [0.157, 3.925, 13.909], [4.4, 3.028, 5.519], [7.128, 10.225, 11.675], [3.531, 5.275, 6.914], [5.323, 3.638, 10.281], [3.453, 2.336, 11.478], [7.236, 1.981, 5.768], [2.794, 10.474, 6.432], [9.833, 9.723, 6.179], [7.792, 6.409, 5.329], [10.051, 1.285, 11.476], [8.576, 2.029, 11.805], [3.943, 6.858, 6.54], [9.792, 0.632, 10.04], [7.516, 4.09, 8.952], [8.97, 7.138, 11.724], [2.828, 7.73, 5.726], [3.059, 2.506, 7.555], [2.815, 0.906, 7.784], [4.841, 9.554, 12.913], [2.08, 2.856, 20.007], [4.097, 2.929, 18.175], [2.383, 5.246, 14.623], [7.408, 2.899, 17.981], [0.478, 5.578, 23.24], [0.434, 5.202, 17.945], [9.527, 2.293, 14.052], [0.539, 1.441, 19.551], [2.228, 8.242, 22.136], [7.476, 5.578, 23.24], [2.578, 0.443, 19.276], [5.597, 0.302, 19.103], [7.478, 6.831, 21.657], [0.453, 8.04, 18.132], [9.227, 8.242, 22.138], [7.829, 0.227, 17.832], [7.475, 4.107, 21.853], [5.724, 2.991, 22.142], [0.476, 9.357, 21.853], [9.225, 4.43, 23.668], [7.478, 0.326, 23.246], [7.475, 1.58, 21.665], [5.73, 4.707, 15.521], [0.477, 0.325, 23.247], [5.731, 9.679, 23.668], [2.227, 4.428, 23.67], [2.195, 3.896, 18.247], [9.197, 5.503, 19.806], [7.479, 9.359, 21.849], [3.557, 5.027, 16.909], [9.206, 4.109, 18.378], [2.3, 9.751, 16.282], [5.722, 1.623, 23.619], [2.928, 0.834, 14.422], [2.225, 6.871, 23.608], [0.485, 6.561, 19.513], [5.726, 6.874, 23.61], [3.975, 5.578, 23.238], [5.818, 4.134, 17.641], [3.973, 4.105, 21.85], [9.225, 9.677, 23.671], [9.228, 1.621, 23.619], [2.135, 9.24, 18.276], [7.636, 5.369, 17.817], [4.051, 9.548, 14.765], [2.224, 1.618, 23.621], [9.221, 9.355, 18.451], [5.724, 4.433, 23.664], [7.391, 6.718, 19.418], [3.547, 7.75, 17.804], [5.697, 7.866, 20.041], [2.224, 2.988, 22.145], [0.476, 6.83, 21.655], [3.977, 6.831, 21.655], [2.229, 9.676, 23.666], [9.334, 8.903, 15.993], [9.229, 6.872, 23.612], [9.289, 0.249, 19.876], [2.252, 8.048, 20.02], [0.476, 1.578, 21.663], [5.489, 5.502, 19.075], [10.018, 1.281, 15.593], [9.225, 2.99, 22.144], [4.007, 6.785, 19.599], [3.974, 1.579, 21.663], [5.729, 8.242, 22.136], [5.792, 2.646, 20.084], [3.979, 0.326, 23.246], [3.981, 9.358, 21.852], [9.21, 2.775, 19.951], [7.425, 1.472, 19.48], [0.477, 4.105, 21.853], [4.018, 4.409, 14.782], [0.698, 6.353, 12.755], [8.741, 6.944, 14.911], [4.199, 1.558, 19.591], [3.081, 1.849, 15.173], [1.023, 0.628, 16.228], [4.114, 2.573, 15.042], [9.163, 7.98, 19.973], [0.437, 0.041, 17.953], [2.379, 5.5, 19.507], [7.411, 8.234, 18.053], [2.176, 4.328, 12.262], [0.442, 2.74, 18.019], [3.656, 7.646, 14.862], [2.202, 2.144, 16.072], [6.698, 4.274, 13.911], [3.314, 6.7, 16.284], [6.254, 9.741, 17.708], [7.764, 2.956, 14.466], [5.36, 9.762, 16.149], [9.034, 7.915, 15.449]]}, "structure_after_r2SCAN": {"cell_angstrom": [10.5, 10.5, 29.0], "elements": "O O O Si O Si O Si O O O Si Si O Si O Si O O Si O O O Si Si O O O Si Si O Si O Si O Si O Si O Si O O Si O Si O O O O Si O O O O O O O O O O Si O Si O Si O O O O O Si O O O O O Hf O Hf Hf Hf Hf O O O O Hf O O Hf O O Hf O O Hf O O Hf O O O Hf O O O O Hf O Hf Hf O O O Hf O Hf O Hf O Hf O O Hf O O O O O O O O O O Hf Hf O Hf O Hf O O Hf O Ga O O Ga C Ga O O O O O O O O O Ga Ga Ga O O C", "tags": "000101100101110000010110110111000110101010011011010010101100001101010001111121112211212122222212221121112121221222111212111222212112112122122112111111111111111111111", "positions_angstrom": [[5.747, 2.725, 7.673], [1.735, 3.892, 5.704], [0.318, 4.396, 7.851], [6.327, 3.027, 9.137], [6.294, 5.914, 7.533], [4.797, 3.128, 11.669], [2.044, 3.922, 9.723], [0.259, 4.372, 6.224], [9.318, 0.576, 5.443], [7.346, 5.291, 12.464], [5.131, 6.697, 5.437], [10.364, 6.779, 11.26], [0.983, 5.0, 9.174], [0.632, 2.404, 11.187], [8.843, 1.992, 6.103], [10.344, 5.91, 5.82], [7.461, 5.685, 8.635], [9.013, 8.357, 6.083], [1.593, 8.544, 7.807], [5.856, 9.172, 11.631], [6.5, 4.325, 5.482], [5.509, 9.014, 10.037], [10.252, 0.711, 12.902], [5.953, 2.95, 6.084], [1.701, 7.853, 9.256], [6.411, 7.751, 12.163], [3.918, 0.04, 8.67], [10.397, 5.417, 10.33], [1.077, 5.071, 13.375], [4.248, 8.967, 9.043], [9.634, 3.344, 5.613], [9.035, 6.769, 6.285], [1.346, 0.962, 8.475], [2.01, 3.203, 11.151], [5.907, 2.053, 12.152], [6.416, 5.857, 5.904], [0.528, 7.967, 10.366], [2.049, 9.017, 6.324], [6.888, 1.64, 9.757], [10.226, 0.905, 8.506], [7.104, 6.411, 10.01], [4.352, 7.884, 7.776], [3.193, 3.701, 6.432], [1.856, 6.304, 8.86], [7.406, 6.621, 11.592], [0.735, 9.336, 5.467], [3.02, 8.433, 9.961], [4.783, 4.267, 12.851], [9.304, 1.963, 7.672], [7.091, 1.329, 11.33], [8.743, 6.346, 7.857], [9.842, 10.011, 7.779], [-0.108, 4.109, 13.862], [4.4, 3.028, 5.519], [7.092, 10.264, 11.659], [3.531, 5.275, 6.914], [5.264, 3.662, 10.197], [3.373, 2.388, 11.415], [7.236, 1.981, 5.768], [2.794, 10.474, 6.432], [9.833, 9.723, 6.179], [7.792, 6.409, 5.329], [10.018, 1.279, 11.449], [8.525, 2.03, 11.778], [3.943, 6.858, 6.54], [9.766, 0.604, 10.026], [7.516, 4.09, 8.952], [8.897, 7.255, 11.646], [2.828, 7.73, 5.726], [3.059, 2.506, 7.555], [2.815, 0.906, 7.784], [4.696, 9.64, 12.628], [1.816, 2.963, 19.518], [3.76, 2.924, 17.71], [2.177, 5.344, 14.567], [7.249, 2.955, 17.476], [0.217, 5.728, 22.708], [0.197, 5.335, 17.439], [9.295, 2.434, 13.886], [0.287, 1.554, 19.029], [1.968, 8.393, 21.603], [7.216, 5.729, 22.708], [2.305, 0.528, 18.784], [5.354, 0.439, 18.7], [7.217, 6.981, 21.124], [0.186, 8.138, 17.595], [8.966, 8.392, 21.606], [7.519, 0.277, 17.359], [7.214, 4.257, 21.32], [5.463, 3.141, 21.61], [0.215, 9.507, 21.32], [8.964, 4.581, 23.135], [7.217, 0.476, 22.714], [7.214, 1.73, 21.132], [5.52, 4.709, 15.351], [0.216, 0.476, 22.714], [5.471, 9.829, 23.135], [1.966, 4.579, 23.137], [1.929, 4.036, 17.811], [8.973, 5.629, 19.317], [7.219, 9.51, 21.317], [3.416, 5.149, 16.679], [8.969, 4.23, 17.889], [1.968, 9.772, 15.724], [5.461, 1.773, 23.086], [2.725, 0.847, 13.861], [1.964, 7.021, 23.075], [0.229, 6.69, 19.005], [5.466, 7.024, 23.078], [3.715, 5.729, 22.706], [5.559, 4.11, 17.508], [3.712, 4.256, 21.318], [8.964, 9.828, 23.138], [8.968, 1.771, 23.086], [1.864, 9.33, 17.764], [7.334, 5.428, 17.44], [3.773, 9.57, 14.405], [1.963, 1.769, 23.088], [8.964, 9.467, 17.937], [5.463, 4.583, 23.132], [7.136, 6.821, 18.942], [3.247, 7.841, 17.292], [5.409, 8.057, 19.472], [1.964, 3.138, 21.613], [0.216, 6.98, 21.122], [3.716, 6.981, 21.122], [1.968, 9.827, 23.133], [9.035, 8.945, 15.445], [8.968, 7.022, 23.08], [9.032, 0.374, 19.355], [1.983, 8.186, 19.498], [0.216, 1.729, 21.131], [5.27, 5.598, 18.824], [9.592, 1.332, 15.402], [8.964, 3.141, 21.612], [3.748, 6.89, 19.08], [3.713, 1.73, 21.13], [5.469, 8.393, 21.604], [5.586, 2.89, 19.456], [3.718, 0.476, 22.713], [3.72, 9.509, 21.319], [8.978, 2.9, 19.448], [7.214, 1.566, 18.957], [0.216, 4.256, 21.32], [3.836, 4.421, 14.636], [0.616, 6.461, 12.673], [8.428, 6.806, 14.772], [3.902, 1.607, 19.097], [2.786, 1.855, 14.621], [0.688, 0.624, 15.668], [3.828, 2.588, 14.599], [8.913, 8.114, 19.459], [0.196, 0.123, 17.467], [2.094, 5.626, 19.081], [7.178, 8.286, 17.531], [2.01, 4.301, 12.314], [0.214, 2.864, 17.522], [3.518, 7.65, 14.414], [1.824, 2.157, 15.427], [6.515, 4.41, 13.794], [3.022, 6.728, 15.822], [5.956, 9.761, 17.351], [7.561, 3.069, 14.31], [4.986, 9.845, 15.844], [8.719, 7.866, 15.113]]}, "run_times": ["melt and quench of 2 cells with the learned potential PET-MAD, 64 runs (165 atoms): 2,053 to 5,381 s each on 4 vCPUs (AMD EPYC, Intel Xeon).", "r²SCAN relaxation, 126 runs (165 atoms): 139 to 1,157 s each on 16 vCPUs (AMD EPYC, Intel Xeon).", "HSE06 single point, 4 runs (165 atoms): 400 to 751 s each on 16 vCPUs (AMD EPYC, Intel Xeon)."]}